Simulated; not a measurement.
{"formula": "Ba2CePaO6", "space_group": "Fm-3m", "property": "magnetic ordering temperature, exchange couplings and magnons", "method": {"name": "r²SCAN fit to collinear orders' energies, with a classical Monte Carlo", "program": "The DFT code and UppASD 6.0.2", "known_error": "Our tests had too few crystals with such spins to give its error."}, "notes": ["These values belong to the calculated collinear order, which may well not be the real one, and another order would have others.", "The couplings are from the energies of collinear orders, with the relaxed crystal held. 10 runs were made, in cells of up to 40 atoms. The k-meshes have 32 to 64 points.", "The Curie–Weiss temperature is much rougher than an ordering temperature, and can have the wrong sign where couplings compete.", "With the same couplings, quantum spins S would have mean-field and Curie–Weiss temperatures (S + 1)/S times as large as these classical ones.", "The remaining notes are on the crystal's structure and ground state.", "Few compounds of Pa have been made, so a missing competing phase is likelier than usual.", "r²SCAN leaves the 4f electron of trivalent Ce at the Fermi level, which can make an insulator a metal. A partly filled 4f shell has several states in r²SCAN, and a calculation can end in one that is up to 0.1 eV per atom above the lowest.", "Beside the open 4f shell of trivalent Ce, Eu or Yb, the gap in r²SCAN usually opens at the 4f levels, and was 4 to 8 times too narrow in our tests on five oxides.", "r²SCAN can choose the wrong magnetic order, or give one to a crystal that really has none."], "caution": "Some of these results are doubtful; see the notes after them.", "values": {"curie_temperature_K": null}, "structure": {"cell": {"a": 8.985}, "sites": [["Ba", "8c", 0.25, 0.25, 0.25], ["Ce", "4a", 0, 0, 0], ["Pa", "4b", 0.5, 0.5, 0.5], ["O", "24e", 0.2588, 0, 0]], "relaxed_in": "r²SCAN", "starting_structure": "a calculated one from the Materials Project"}, "ground_state": {"method": "r²SCAN", "program": "dft", "energy_above_hull_meV_per_atom": 70, "magnetic_order": "ferromagnetic", "kind_of_order_is_decided_in_this_method": false}, "notes_on_the_results": {"notes": ["The fit is too poor for any of the figures below to be given as a value. Such a misfit comes from couplings of more than two spins, from orbitals that are filled differently in different orders, or from longer couplings than could be fitted.", "They are fitted to E = −Σ J e·e over pairs of unit vectors, so a positive J favours parallel spins. There are 2 couplings, out to 9.0 Å, which take in those of longer bonds. Of the couplings, 1 is too small to tell from none, and taken as none. The fit misses the energies by 0.05 meV per spin, where those energies span 0.23 meV per spin. The spins are Ce 1.0 μB, by the orders' net moments. Spin–orbit coupling is left out, and the functional describes the f moments of Ce badly, so what follows may be far from the truth.", "The chief couplings in meV, each with the first atom's number of such neighbours: Ce–Ce +0.04 (6 at 8.99 Å).", "All of one atom's couplings add up to: Ce +0.21 meV.", "In the model this order is stable against every small turn, so no spiral, canting or other order lies lower.", "In a classical Monte Carlo (UppASD) it orders at 0.60 K, against 0.82 K in mean field. The order's stiffness depends on distant couplings, which stand in for all longer ones, so the Monte Carlo's figure is rough. The Curie–Weiss temperature is +0.82 K for these classical spins.", "Magnons, by UppASD's linear spin-wave theory without anisotropy: their band is 0.84 meV wide, and the stiffness D of ħω = Dq² is 5.7 meV Å². That is an exchange stiffness A of 0.01 pJ/m. But the long waves depend too much on distant couplings for that to be given as a value.", "The remaining notes are on the crystal's structure and ground state.", "The crystal lies 70 meV per atom above another structure of this formula, one built by analogy with a form of Ba₂LaTaO₆, in space group P2_1/c.", "The magnetic order is undecided, since the lowest states are too close to rank with confidence."]}, "run_times": {"this_property": ["r²SCAN single point, 4 runs (20 atoms, 64 k-points, spin-polarised): 33 to 57 s each on 4 vCPUs (Intel Xeon), summing to 3.0 min.", "r²SCAN single point, 6 runs (40 atoms, spin-polarised): from 24 s (32 k-points) to 63 s (36 k-points) on 16 vCPUs, summing to 4.2 min.", "UppASD, classical Heisenberg Monte Carlo temperature scan with the model's ground state and spin waves (1 spin and 3 couplings per cell, supercells of some thousands of spins): 21 s on 16 vCPUs (AMD EPYC).", "Together these used 84 vCPU-minutes."]}}